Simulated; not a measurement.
{"formula": "Ba3MgSb2O9", "space_group": "P6_3/mmc", "property": "relaxed structure and ground state", "method": {"name": "BLYP", "program": "dft", "in_general": "The crystal is relaxed with density functional theory in a plane-wave PAW code, using BLYP, a GGA functional, with spin. DFT starts from a learned potential's guess (PET-MAD or PET-OMat) where that lies near the starting structure, and from the starting structure too where the guess goes far. A few collinear magnetic orders are tried wherever a moment survives, and the relaxation keeps the starting symmetry unless such an order lowers it. All this is at 0 K, for perfectly ordered crystals, without zero-point energy, spin–orbit coupling, a Hubbard U or long-range dispersion forces."}, "values": {"volume_Å3_per_atom": 15.33, "density_g_per_cm3": 5.95, "formation_energy_eV_per_atom": -2.277, "band_gap_eV": 2.48, "least_direct_gap_eV": 2.48, "magnetic_order": "none"}, "structure": {"cell": {"a": 5.989, "c": 14.805}, "sites": [["Ba", "2b", 0, 0, 0.25], ["Ba", "4f", "1/3", "2/3", 0.0888], ["Mg", "2a", 0, 0, 0], ["Sb", "4f", "1/3", "2/3", 0.651], ["O", "6h", 0.5185, 0.037, 0.25], ["O", "12k", 0.1693, 0.3386, 0.5837]], "relaxed_in": "BLYP", "starting_structure": "a measured one from the Crystallography Open Database", "before_relaxation": {"space_group": "P6_3/mmc", "cell": {"a": 5.844, "c": 14.409}, "sites": [["Ba", "2b", 0, 0, 0.25], ["Ba", "4f", "1/3", "2/3", 0.0911], ["Mg", "2a", 0, 0, 0], ["Sb", "4f", "1/3", "2/3", 0.6507], ["O", "6h", 0.5192, 0.0384, 0.25], ["O", "12k", 0.1695, 0.339, 0.5839]]}}, "measured": ["Measured at an unlisted temperature: a = 5.844 Å and c = 14.409 Å (Lufaso et al., Chemistry of Materials, 2005; COD 4000604). The relaxed volume is 7.9% larger. In the measured cell, the relaxed fractional coordinates put every atom within 0.04 Å of its measured place."], "notes_on_the_results": {"notes": ["Relaxed Ba₃MgSb₂O₉: space group P6_3/mmc, 30 atoms in the primitive cell, 15.33 Å³ per atom, 5.95 g/cm³", "Neighbours: Ba1 has 12 O (6 at 3.00 and 6 at 3.02 Å) [BaO₁₂ anticuboctahedron]. Ba2 has 12 O (6 at 3.00, 3 at 3.06 and 3 at 3.07 Å) [BaO₁₂ cuboctahedron]. Mg has 6 O at 2.15 Å [MgO₆ octahedron]. Sb has 6 O (3 at 1.97 and 3 at 2.12 Å) [SbO₆ octahedron, angles 78 to 97°]. O1 has 2 Sb at 2.12 Å (87° apart) and 4 Ba (2 at 3.00 and 2 at 3.06 Å). O2 has 1 Sb at 1.97 Å, 1 Mg at 2.15 Å and 4 Ba (2 at 3.00, 1 at 3.02 and 1 at 3.07 Å). The shortest Sb–Sb distance is 2.93 Å, Ba–Sb 3.55 Å and Ba–Mg 3.70 Å.", "Formation energy: −2.277 eV per atom, from bcc Ba (space group Im-3m), hcp Mg (space group P6_3/mmc), rhombohedral Sb (space group R-3m) and O₂ molecules.", "Magnetism: no moments survive from a start with parallel spins.", "Band gap (BLYP): 2.48 eV, direct, at Γ."]}, "run_times": {"this_calculation": ["BLYP single point, 2 runs (30 atoms): 42 s (147 k-points) and 46 s (32 k-points, spin-polarised) on 4 vCPUs (Intel Xeon).", "BLYP relaxation (30 atoms, 32 k-points, 8 steps): 38 s on 4 vCPUs (Intel Xeon).", "BLYP single point with band energies (30 atoms, 32 k-points, bands at 40 k-points): 11 s on 16 vCPUs (Intel Xeon).", "BLYP single point with band energies (30 atoms, 32 k-points, bands at 3 k-points): 16 s on 4 vCPUs (Intel Xeon).", "Together these used 12 vCPU-minutes."]}}